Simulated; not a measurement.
{"film": "amorphous In–Ga oxide (In:Ga = 2:1)", "defect": "one added H", "method": "Plane-wave PAW DFT in VASP 6.6.1, with the potentials In_d, Ga_d_GW, Zn, O and H, at 450 eV, in a periodic amorphous cell of about 72 metal atoms, made self-consistent at the one k-point (¼, ¼, ¼). Each run begins with a rough one in PBEsol, which in a charged cell gives a BRMIX warning, as it starts from neutral atoms. Every run is a single point at a structure that r²SCAN relaxed in our DFT code, in a cell that a learned potential had quenched. A defect's structure is a minimum from a search about one site. It needn't be the lowest there, nor its charge the stable one. The cell has one defect for about 100 O, and a uniform background cancels any charge. Its O are matched to the perfect film's by the least movement, which also names any vacant site, and a distance from the defect is from the nearest of that site and its H. r²SCAN and LAK are meta-GGAs, and HSE06 is a screened hybrid. A quadrupole coupling, as NMR sees it, is C_Q = eQV_zz/h, where V_zz is the largest principal value in size of the electric field gradient at the nucleus, with the atoms at rest and no spin. η is that tensor's asymmetry, from 0 to 1, and near 1 the sign of C_Q means little. Q is 2.85783 for ²H, −25.58 for ¹⁷O, 772 for ¹¹⁵In, 107 for ⁷¹Ga and 122 for ⁶⁷Zn, in mb (Pyykkö, Mol. Phys. 116, 1328, 2018), the last good to 8%. The cores are frozen, so their polarisation is left out. The atoms described are any H, any hydroxyl's O, the nearest metal to any H on metal and, where electrons are trapped, the nearby metal or pair of metals whose spheres gain most s electrons in r²SCAN. Beside an H, those must also match the metals that hold the electrons in our DFT code. If that leaves no O or no metal, the most changed one is added, which is that within 4 Å whose 1s level the defect moves most, up or down. In, Ga and Zn count as bonded to O within 2.65, 2.35 and 2.5 Å, and to H within 2.45, 2.2 and 2.25, and H to O within 1.3.", "film's_making": "The film is modelled by 8 cubic, periodic and stoichiometric cells of 180 atoms, with no surface and no hydrogen of their own. A learned potential cooled each from a melt, at 10 K/ps from 1,900 to 700 K, at no pressure. r²SCAN relaxed the cells to zero pressure, though a cube keeps a shear stress of about 1 GPa, and aged them: it put a vacancy (neutral, and +2) or a proton at each O, or a hydride beside each metal atom, relaxed, undid that and relaxed again, and kept any form that was over 0.04 eV lower with no O–O or metal–metal bond. A wider search can still find lower ones. A sputtered or ALD film isn't made so, and its structure may differ.", "known_errors": "Against PySCF's r²SCAN with all electrons in 11 small molecules, the gradients at In, Ga and Zn were on average 10 to 12% too small with the usual potentials, and 2 to 4% with semicore ones, which free the next s and p shells. With either they were about 4% too small at O, and 3% too large at H. In four cells of amorphous InGaZnO₄, semicore potentials raised In's by 10%, Ga's by 9% and Zn's by 4%. No value here is corrected for that. In five defects' cells with the usual potentials, a cutoff of 600 eV or four k-points moved an element's in r²SCAN by under 1% on average. No larger cell was tried, and no second code has repeated a film.", "lab_check": "Against seven measured couplings of Zn, Ga and O in crystalline oxides and hydroxides, r²SCAN's median miss was 20%, which misses our bar of 15%, LAK's 20% and HSE06's 18%. r²SCAN's were 20 to 26% too small at three Ga, 43% at the one Zn, and up to 17% too large at three O. With semicore potentials, which we tried afterwards, its median miss was 18%. We found none at In or H, or in a film.", "series": "Quadrupole couplings: added H atoms in amorphous In–Ga oxide (In:Ga = 2:1)", "cell": {"name": "cell 3, site 110", "atoms_with_no_defect": "In48 Ga24 O108", "side_Å": 13.19, "film's_density_g/cm³": 6.44}, "charge": "+1", "hydrogen_is": "a hydroxyl", "atoms_within_4_Å_of_the_defect_or_described_below,_by_their_numbers_in_this_cell,_xyz_in_Å": "H 180: 0.00 0.00 0.00; O 128: -0.49 -0.38 -0.76; O 177: 1.06 0.68 1.35; In 30: 1.19 -1.47 -1.59; O 135: -1.33 -0.79 2.07; O 125: 1.69 -1.92 0.55; In 10: -0.84 1.30 2.14; In 9: -1.14 1.01 -2.25; In 4: 1.83 2.02 -0.12; O 83: 2.14 0.45 -1.75; O 110: 0.25 2.48 -1.62; Ga 56: -2.65 -1.44 0.99; O 150: -0.15 3.01 1.03; In 39: 0.25 -2.17 2.47; In 23: 2.87 -0.33 1.82; O 156: -2.38 2.22 -1.16; O 102: -2.42 -2.58 -0.41; O 175: -0.18 -2.92 -2.20; O 129: 3.70 0.77 0.20; O 158: -3.85 -0.30 0.23; O 162: -2.40 -0.45 -3.01; O 98: -2.98 1.90 1.78", "nuclei": [{"nucleus": "²H of atom 180", "is": "a hydroxyl's H", "neighbours_(and_how_many_O_each_metal_has)": "nearest O at 0.985 and 1.84 Å; its O has In at 2.13 Å (6 O), In at 2.16 Å (6 O)", "C_Q_MHz": {"r²SCAN": 0.233, "LAK": 0.232, "HSE06": 0.234}, "η": {"r²SCAN": 0.05, "LAK": 0.05, "HSE06": 0.05}}, {"nucleus": "¹⁷O of atom 128", "is": "a hydroxyl's O", "neighbours_(and_how_many_O_each_metal_has)": "In at 2.13 Å (6 O), In at 2.16 Å (6 O); H at 0.985 Å", "from_the_defect_Å": 0.98, "in_the_perfect_film": "Ga at 1.90 Å (4 O), In at 2.10 Å (5 O), In at 2.21 Å (5 O)", "moved_from_there_Å": 0.28, "in_the_perfect_film_in_r²SCAN": {"C_Q_MHz": 4.52, "η": 0.73}, "C_Q_MHz": {"r²SCAN": -5.59, "LAK": -5.86, "HSE06": -5.6}, "η": {"r²SCAN": 0.54, "LAK": 0.48, "HSE06": 0.56}}, {"nucleus": "⁷¹Ga of atom 56", "is": "the most changed metal within 4 Å", "neighbours": "O at 1.82, 1.83, 1.83 and 1.94 Å; nearest metal Ga at 3.00 Å", "from_the_defect_Å": 3.17, "in_the_perfect_film": "O at 1.83, 1.84, 1.86 and 1.90 Å; nearest metal Ga at 2.78 Å", "moved_from_there_Å": 0.89, "in_the_perfect_film_in_r²SCAN": {"C_Q_MHz": -18.1, "η": 0.64}, "C_Q_MHz": {"r²SCAN": 21.1, "LAK": 21.2, "HSE06": 22.1}, "η": {"r²SCAN": 0.89, "LAK": 0.88, "HSE06": 0.87}}], "other_atoms_within_4_Å": {"columns": "the atom (and its neighbours), its distance from the defect in Å, C_Q in MHz in the perfect film in r²SCAN, the same here in r²SCAN, LAK and HSE06, and η here in r²SCAN", "rows": ["O 177 (In3) 1.84 4.82 4.28 3.99 4.54 0.54", "In 30 (6 O, was 5 O) 2.47 208 256 253 268 0.33", "O 135 (In2Ga) 2.58 3.64 4.38 4.13 4.53 0.37", "O 125 (In3Ga) 2.61 1.66 -1.67 -1.58 1.76 0.93", "In 10 (5 O) 2.64 124 128 124 135 0.80", "In 9 (6 O, was 5 O) 2.71 -161 188 190 197 0.80", "In 4 (7 O) 2.73 -150 -124 -123 -132 0.74", "O 83 (In4) 2.80 3.35 1.93 1.83 2.00 0.52", "O 110 (In3Ga) 2.97 2.43 2.74 2.64 2.79 0.44", "O 150 (In3Ga) 3.19 3.52 3.89 3.74 3.99 0.24", "In 39 (6 O) 3.30 -178 214 212 225 0.92", "In 23 (6 O) 3.41 306 309 308 325 0.35", "O 156 (In3, was In3Ga) 3.46 2.09 3.52 3.26 3.75 0.47", "O 102 (InGa2) 3.56 4.62 5.20 4.84 5.41 0.17", "O 175 (In3) 3.66 5.57 5.23 4.85 5.49 0.41", "O 129 (In4) 3.79 2.11 2.16 2.08 2.22 0.51", "O 158 (In2Ga) 3.87 -4.41 4.39 4.20 4.54 0.91", "O 162 (In2Ga) 3.87 -4.44 4.34 -4.08 4.60 0.99", "O 98 (In4) 3.96 -2.50 -2.72 -2.63 -2.81 0.69"]}, "run_times": ["r²SCAN ground state, with core levels and field gradients, in VASP, 2 runs (180 to 181 atoms): 769 to 1,109 s each on 16 vCPUs (AMD EPYC).", "LAK ground state, with core levels and field gradients, in VASP (181 atoms): 931 s on 16 vCPUs (AMD EPYC).", "HSE06 ground state, with core levels and field gradients, in VASP (181 atoms): 3,304 s on 16 vCPUs (Intel Xeon)."]}